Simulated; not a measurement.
{"formula": "RuO2", "space_group": "P4_2/mnm", "property": "electric field gradients and quadrupole couplings", "method": {"name": "r²SCAN", "program": "dft", "known_error": "In our tests on 74 crystals, none a known magnet or with a U, 83 quadrupole couplings lay typically 10% from the measured ones, but small ones can be far off, and in four salts with nearly degenerate d orbitals Fe's Mössbauer splittings were mostly 1.6 to 3 times too large."}, "notes": ["The gradients are for atoms at rest. Vzz is the tensor's principal value of largest size. A coupling is the size of eQVzz/h, for the isotope's tabulated quadrupole moment Q (Stone, IAEA, INDC(NDS)-0833, 2021).", "The gradients are those of the magnetic state, whose order, uneven filling of the orbitals or slight distortion can give a site a gradient or an asymmetry that the structure's symmetry forbids. Where it makes a site's atoms differ, the largest is given. An NQR line leaves out the hyperfine field of that order, which would split it.", "The remaining notes are on the crystal's structure and ground state.", "Without a U, r²SCAN can turn an insulating oxide or halide with moments into a metal.", "r²SCAN can give a metal moments that are too large, or that the real one lacks, and can choose the wrong order."], "caution": "Some of these results are doubtful; see the notes after them.", "structure": {"cell": {"a": 4.497, "c": 3.11}, "sites": [["Ru", "2a", 0, 0, 0], ["O", "4f", 0.3045, 0.3045, 0]], "relaxed_in": "r²SCAN", "starting_structure": "a measured one from the Crystallography Open Database"}, "values": {"sites": {"Ru": {"Vzz_1e21_V_per_m2": 9.3, "asymmetry": 0.8, "isotope": "101Ru", "quadrupole_coupling_size_MHz": 103, "highest_NQR_line_MHz": 28.3}, "O": {"Vzz_1e21_V_per_m2": -4.53, "asymmetry": 0.37, "Vzz_axis": "at right angles to c", "isotope": "17O", "quadrupole_coupling_size_MHz": 2.81, "highest_NQR_line_MHz": 0.821}}}, "ground_state": {"method": "r²SCAN", "program": "dft", "energy_above_hull_meV_per_atom": 0, "magnetic_order": "antiferromagnetic"}, "notes_on_the_results": {"notes": ["By Löwdin's projections, O's p orbital along the axis of Vzz holds 1.68 electrons, and the two across it 1.59 each on average. These counts move charge from anions to cations, so they compare only between sites with like neighbours, and to about 0.03 electron. So small an imbalance says little about the gradient.", "At Ru, a coarser mesh of k-points may change the gradient by up to a quarter, or by 0.04 × 10²¹ V/m² where it is small.", "The remaining notes are on the crystal's structure and ground state.", "The ground state leaves out spin–orbit coupling, which is strong on Ru, and can change or remove the moments, and with them the order and any gap."]}, "run_times": {"this_property": ["r²SCAN single point with electric field gradients, 2 runs (6 atoms, spin-polarised): 35 s (2,744 k-points) and 64 s (5,832 k-points) on 16 vCPUs (Intel Xeon).", "r²SCAN single point (6 atoms, 1,408 k-points, spin-polarised): 39 s on 4 vCPUs (AMD EPYC).", "Together these used 29 vCPU-minutes."]}}